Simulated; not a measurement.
{"formula": "ScHf2ZrP4", "space_group": "P2/m", "property": "electric field gradients and quadrupole couplings", "method": {"name": "r²SCAN", "program": "dft", "known_error": "In our tests on 74 crystals, 83 quadrupole couplings of various elements lay typically 10% from the measured ones, and within 25% four times in five, though small ones can be far off."}, "notes": ["The gradients are for atoms at rest. Vzz is the tensor's principal value of largest size. A coupling is the size of eQVzz/h, for the isotope's tabulated quadrupole moment Q (Stone, IAEA, INDC(NDS)-0833, 2021). A site's number counts its element's sites in the structure's order.", "Spin–orbit coupling is left out, which can move the gradients at and beside Hf. In our tests it moved some heavy elements' by next to nothing, and Bi's in Bi₂Se₃ by over half."], "caution": "Some of these results are doubtful; see the notes after them.", "values": {"sites": {"Sc": {"Vzz_1e21_V_per_m2": -0.23, "asymmetry": 0.36, "Vzz_axis": "along b", "isotope": "45Sc", "quadrupole_coupling_size_MHz": 1.23, "highest_NQR_line_MHz": 0.259}, "Hf1": {"Vzz_1e21_V_per_m2": -2.41, "asymmetry": 0.52, "isotope": "177Hf", "quadrupole_coupling_size_MHz": 196, "highest_NQR_line_MHz": 40.9}, "Hf2": {"Vzz_1e21_V_per_m2": -1.7, "asymmetry": 0.38, "isotope": "177Hf", "quadrupole_coupling_size_MHz": 139, "highest_NQR_line_MHz": 29.3}, "Zr": {"Vzz_1e21_V_per_m2": -0.91, "asymmetry": 0.8, "isotope": "91Zr", "quadrupole_coupling_size_MHz": 3.86, "highest_NQR_line_MHz": 1.06}, "P1": {"Vzz_1e21_V_per_m2": 0.1, "asymmetry": 0.56}, "P2": {"Vzz_1e21_V_per_m2": -0.15, "asymmetry": 0.46}}}, "structure": {"cell": {"a": 6.443, "b": 3.716, "c": 6.444, "beta": 109.38}, "sites": [["Sc", "1a", 0, 0, 0], ["Hf", "1e", 0.5, 0.5, 0], ["Hf", "1g", 0.5, 0, 0.5], ["Zr", "1f", 0, 0.5, 0.5], ["P", "2m", 0.2536, 0, 0.7523], ["P", "2n", 0.253, 0.5, 0.2499]], "relaxed_in": "r²SCAN", "starting_structure": "a calculated one from the Alexandria database"}, "ground_state": {"method": "r²SCAN", "program": "dft", "energy_above_hull_meV_per_atom": 31, "magnetic_order": "none"}, "notes_on_the_results": {"notes": ["At Hf1, Hf2, Zr, P1 and P2, a coarser mesh of k-points may change the gradient by up to a quarter, or by 0.04 × 10²¹ V/m² where it is small.", "Where the asymmetry is near 1, Vzz's sign and axis say little."]}, "run_times": {"this_property": ["r²SCAN single point with electric field gradients, 2 runs (8 atoms): 19 s (1,296 k-points) and 32 s (2,662 k-points) on 16 vCPUs (AMD EPYC)."]}}